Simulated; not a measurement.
{"formula": "Rb2KMg2F7", "space_group": "I4/mmm", "property": "spin–orbit splittings at the band edges", "method": {"name": "r²SCAN with spin–orbit coupling", "program": "dft", "known_error": "In our tests on 11 semiconductors with no atom heavier than tellurium, r²SCAN's split-off energies were typically 5% under the measured ones (in Carrier and Wei, arXiv:cond-mat/0403409), while its gaps are usually too narrow, and its spin splittings have had only one test against measurement (Sakano et al., arXiv:1205.3005)."}, "notes": ["The bands, and so the gap, were made self-consistent with spin–orbit coupling, with no atom moved.", "The crystal has an inversion, which with time reversal keeps every level twofold, so no band's spins are split.", "Coordinates of k are in the reciprocal axes of the conventional cell.", "The remaining notes are on the crystal's structure and ground state.", "The gap of a halide in r²SCAN is typically 25 to 35% too narrow, by our tests."], "values": {"r²SCAN_gap_without_the_coupling_eV": 7.52, "r²SCAN_gap_with_the_coupling_eV": 7.52, "valence_top_at": "near k = (0.5, 0.5, 0.08)", "conduction_bottom_at": "Γ", "valence_spin_splitting_meV": 0, "valence_spin_splitting_coefficient_α_eV_Å": 0, "conduction_spin_splitting_meV": 0, "conduction_spin_splitting_coefficient_α_eV_Å": 0}, "structure": {"cell": {"a": 4.021, "c": 21.761}, "sites": [["Rb", "4e", 0, 0, 0.1855], ["K", "2a", 0, 0, 0], ["Mg", "4e", 0, 0, 0.4088], ["F", "2b", 0, 0, 0.5], ["F", "4e", 0, 0, 0.317], ["F", "8g", 0, 0.5, 0.0904]], "relaxed_in": "r²SCAN", "starting_structure": "a calculated one from the Alexandria database"}, "ground_state": {"method": "r²SCAN", "program": "dft", "energy_above_hull_meV_per_atom": 1, "magnetic_order": "none"}, "notes_on_the_results": {"notes": ["Without the coupling, neither edge is a threefold level that lies clear of the other bands, so no split-off energy is given."]}, "run_times": {"this_property": ["r²SCAN+SOC single point with band energies (12 atoms, 64 k-points, with a search for the band edges over many further k-points): 10 s on 16 vCPUs (Intel Xeon)."]}}